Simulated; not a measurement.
{"formula": "TiP4O12", "space_group": "Pbcn", "property": "orbital make-up of the electronic states", "method": {"name": "r²SCAN, with Löwdin's projections of the states", "program": "our DFT code", "known_error": "In our tests on 61 crystals, our DFT code and VASP agreed within 0.05 eV on a centre and 1 point on a share nine times in ten, but another choice of orbitals often changes a share by 10 to 60% of itself, and typically moves a centre by 0.1 eV, or by 0.3 for an early metal's d and 0.7 for a metal's p."}, "notes": ["Our DFT code projects the states on free atoms' orbitals, made orthogonal by Löwdin's method, and our own script averages over energy, so counts and shares are approximate.", "A shell's centre is the mean energy of the middle 80% of its filled states, over all its element's atoms, and its marks are the means around their 10% and 90% points. Its count includes its share of the bonds, so a formally empty shell has one too.", "What a shell has below the lowest energy that is counted, as in the 2s bands of N, O and F, is left out, so its count can be short.", "Energies are from the valence-band top, and states are counted down to −12 eV. A shell may have gaps between its marks, so its centre is a mean and needn't be a level. Weight in a distant band can pull a mark far out, and the centre too.", "The shares of the highest filled and the lowest empty state are means over any states that are degenerate with them. Those within 0.3 eV can differ, since a flatter band nearby can outweigh that state.", "The rest of the states lies in shells that aren't named, such as most elements' outer s, or in no orbital, as between the atoms. Most metals' empty p shells aren't projected on, so their neighbours' counts and shares take in part of that weight.", "The remaining notes are on the crystal's structure and ground state.", "In a wide-gap oxide of Ti, V, Nb, Ta, Mo or W, the gap in r²SCAN is typically 0 to 15% below the measured edge of absorption, by our tests."], "values": {"filled_shells": {"Ti 3d": {"electrons_per_atom": 1.9, "centre_eV": -4.04, "lower_mark_eV": -6.7, "upper_mark_eV": -1.5}, "P 3p": {"electrons_per_atom": 1.1, "centre_eV": -5.74, "lower_mark_eV": -9.9, "upper_mark_eV": -1.3}, "O 2p": {"electrons_per_atom": 5.0, "centre_eV": -3.02, "lower_mark_eV": -7.4, "upper_mark_eV": -0.4}}, "shares_within_0.3_eV_of_the_valence_band_top_percent": {"O 2p": 92, "P 3p": 4, "Ti 3d": 1, "the rest": 3}, "shares_within_0.3_eV_of_the_conduction_band_bottom_percent": {"Ti 3d": 81, "O 2p": 14, "P 3p": 2, "the rest": 3}, "shares_of_the_highest_filled_state_percent": {"O 2p": 93, "P 3p": 3, "Ti 3d": 1, "the rest": 3}, "shares_of_the_lowest_empty_state_percent": {"Ti 3d": 82, "O 2p": 11, "P 3p": 4, "the rest": 3}}, "structure": {"cell": {"a": 13.041, "b": 7.977, "c": 9.082}, "sites": [["Ti", "4c", 0, 0.1642, 0.25], ["P", "8d", 0.1507, 0.3275, 0.0039], ["P", "8d", 0.1454, 0.0407, 0.5183], ["O", "8d", 0.0669, 0.0231, 0.6379], ["O", "8d", 0.0736, 0.3123, 0.1299], ["O", "8d", 0.1141, 0.1474, 0.3894], ["O", "8d", 0.1291, 0.4309, 0.8765], ["O", "8d", 0.1778, 0.137, 0.9582], ["O", "8d", 0.2448, 0.119, 0.5883]], "relaxed_in": "r²SCAN", "starting_structure": "a calculated one from the Materials Project"}, "ground_state": {"method": "r²SCAN", "program": "our DFT code", "energy_above_hull_meV_per_atom": 18, "magnetic_order": "none"}, "run_times": {"this_property": ["Our DFT code, r²SCAN single point with density of states (68 atoms, 36 k-points, 210-point k-mesh for the density of states): 2.5 min on 16 vCPUs (AMD EPYC)."]}}